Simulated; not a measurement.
{"formula": "Sc2Rh3Si", "space_group": "R-3m", "property": "electric field gradients and quadrupole couplings", "method": {"name": "r²SCAN", "program": "dft", "known_error": "In our tests on 74 crystals, 83 quadrupole couplings of various elements lay typically 10% from the measured ones, and within 25% four times in five, though small ones can be far off."}, "notes": ["The gradients are for atoms at rest. Vzz is the tensor's principal value of largest size. A coupling is the size of eQVzz/h, for the isotope's tabulated quadrupole moment Q (Stone, IAEA, INDC(NDS)-0833, 2021)."], "caution": "Some of these results are doubtful; see the notes after them.", "structure": {"cell": {"a": 5.397, "c": 11.203}, "sites": [["Sc", "6c", 0, 0, 0.37], ["Rh", "9d", 0.5, 0, 0.5], ["Si", "3a", 0, 0, 0]], "relaxed_in": "r²SCAN", "starting_structure": "a calculated one from the Alexandria database"}, "values": {"sites": {"Sc": {"Vzz_1e21_V_per_m2": 0.95, "asymmetry": 0.0, "Vzz_axis": "along c (towards a neighbouring Sc)", "isotope": "45Sc", "quadrupole_coupling_size_MHz": 5.05, "highest_NQR_line_MHz": 1.08}, "Rh": {"Vzz_1e21_V_per_m2": 11.0, "asymmetry": 0.91}, "Si": {"Vzz_1e21_V_per_m2": -3.92, "asymmetry": 0.0}}}, "ground_state": {"method": "r²SCAN", "program": "dft", "energy_above_hull_meV_per_atom": 49, "magnetic_order": "none"}, "notes_on_the_results": {"notes": ["At Rh and Si, a coarser mesh of k-points may change the gradient by up to a quarter, or by 0.04 × 10²¹ V/m² where it is small.", "Where the asymmetry is near 1, Vzz's sign and axis say little."]}, "run_times": {"this_property": ["r²SCAN single point with electric field gradients (6 atoms, 17×17×17 k-mesh): 6 s on 16 vCPUs (AMD EPYC).", "r²SCAN single point with electric field gradients (6 atoms, 13×13×13 k-mesh): 20 s on 4 vCPUs (Intel Xeon).", "Together these used 2.9 vCPU-minutes."]}}